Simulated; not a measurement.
{"formula": "SrHfS3", "space_group": "R-3", "property": "orbital make-up of the electronic states", "method": {"name": "r²SCAN+rVV10, with Löwdin's projections of the states", "program": "our DFT code", "known_error": "In our tests on 61 crystals, our DFT code and VASP agreed within 0.05 eV on a centre and 1 point on a share nine times in ten, but another choice of orbitals often changes a share by 10 to 60% of itself, and typically moves a centre by 0.1 eV, or by 0.3 for an early metal's d and 0.7 for a metal's p."}, "notes": ["Our DFT code projects the states on free atoms' orbitals, made orthogonal by Löwdin's method, and our own script averages over energy, so counts and shares are approximate.", "A shell's centre is the mean energy of the middle 80% of its filled states, over all its element's atoms, and its marks are the means around their 10% and 90% points. Its count includes its share of the bonds, so a formally empty shell has one too.", "Energies are from the valence-band top, and states are counted down to −17 eV. A shell may have gaps between its marks, so its centre is a mean and needn't be a level. Weight in a distant band can pull a mark far out, and the centre too.", "The shares of the highest filled and the lowest empty state are means over any states that are degenerate with them. Those within 0.3 eV can differ, since a flatter band nearby can outweigh that state.", "The rest of the states lies in shells that aren't named, such as most elements' outer s, or in no orbital, as between the atoms. Most metals' empty p shells aren't projected on, so their neighbours' counts and shares take in part of that weight.", "The empty d shell of Sr is projected on for the shares, and not for the counts.", "The d shell of Sr is wide enough to take in part of the neighbours' states, so its weight in the filled states can be too high.", "These states are calculated without spin–orbit coupling, which would split Hf 5d.", "The remaining notes are on the crystal's structure and ground state.", "The gap in r²SCAN+rVV10 is typically 20 to 30% too narrow, by our tests."], "caution": "The crystal's structure or ground state is in some doubt; see the notes after the results.", "structure": {"cell": {"a": 6.753, "c": 19.009}, "sites": [["Sr", "6c", 0, 0, 0.1353], ["Hf", "6c", 0, 0, 0.3394], ["S", "18f", 0.0089, 0.4043, 0.9215]], "relaxed_in": "r²SCAN+rVV10", "starting_structure": "a calculated one from the Alexandria database"}, "values": {"filled_shells": {"Hf 5d": {"electrons_per_atom": 2.5, "centre_eV": null, "lower_mark_eV": null, "upper_mark_eV": -1.1}, "S 3p": {"electrons_per_atom": 5.0, "centre_eV": -1.78, "lower_mark_eV": -3.4, "upper_mark_eV": -0.4}}, "shares_within_0.3_eV_of_the_valence_band_top_percent": {"S 3p": 92, "Hf 5d": 3, "Sr 4d": 2, "the rest": 3}, "shares_within_0.3_eV_of_the_conduction_band_bottom_percent": {"Hf 5d": 66, "Sr 4d": 12, "S 3p": 12, "the rest": 10}, "shares_of_the_highest_filled_state_percent": {"S 3p": 94, "Sr 4d": 3, "Hf 5d": 1, "the rest": 2}, "shares_of_the_lowest_empty_state_percent": {"Hf 5d": 68, "Sr 4d": 11, "S 3p": 8, "the rest": 12}}, "ground_state": {"method": "r²SCAN+rVV10", "program": "our DFT code", "energy_above_hull_meV_per_atom": 65, "magnetic_order": "none"}, "notes_on_the_results": {"notes": ["Part of Hf 5d lies far down, among the s bands, which pull its lower mark down to −11.1 eV, and can pull its centre too, which comes out at −3.31 eV, so neither is given as a value.", "The remaining notes are on the crystal's structure and ground state.", "The crystal lies 65 meV per atom above another structure of this formula, one from OQMD in space group Pnma."]}, "run_times": {"this_property": ["Our DFT code, r²SCAN+rVV10 single point with density of states, 2 runs (10 atoms, 5×5×5 k-mesh, 10×10×10 k-mesh for the density of states): 21 to 24 s each on 16 vCPUs (AMD EPYC).", "Of these, the runs added for the analysis of the shells (methods run: r²SCAN+rVV10) used 5.6 vCPU-minutes.", "Of these, the runs added for the analysis of the band edges (methods run: r²SCAN+rVV10) used 6.4 vCPU-minutes.", "A calculation may also rest on runs that weren't added for it."]}}